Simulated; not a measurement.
{"formula": "NaNb3O8", "space_group": "Ibam", "property": "band gap", "method": {"name": "HSE06, without phonons or spin–orbit coupling, but for the values that name the coupling", "program": "dft", "known_error": "In our tests on 25 oxides of early transition metals to which it gave 2 to 4 eV, HSE06 missed the measured gap, mostly an edge of absorption, by 0.4 eV on average, and was usually too wide."}, "notes": ["HSE06's band edges were sought on its k-mesh, at points where the ground state's bands lie at or near their edges, and where its own levels pointed to a narrower gap. So a place that symmetry doesn't fix is usually taken from those bands, and is only rough.", "Coordinates of k are in the reciprocal axes of the conventional cell.", "The remaining notes are on the crystal's structure and ground state.", "A real form can lie above another if it is made at high pressure or temperature. DFT can also misrank two forms, as r²SCAN puts rutile above anatase, and hcp Co above bcc."], "values": {"band_gap_eV": 3.79, "gap_type": "indirect", "valence_top_at": "near k = (0, 0.44, 0)", "conduction_bottom_at": "near k = (0, 1, 0.2)", "least_direct_gap_eV": 3.85, "least_direct_gap_at": "zone-boundary point k = (0, 1, 0)", "band_gap_with_spin_orbit_eV": 3.79}, "structure": {"cell": {"a": 7.35, "b": 10.272, "c": 7.089}, "sites": [["Na", "4a", 0, 0, 0.25], ["Nb", "4b", 0.5, 0, 0.25], ["Nb", "8j", 0.2467, 0.2371, 0], ["O", "8j", 0.0183, 0.1653, 0], ["O", "8j", 0.1038, 0.5789, 0], ["O", "16k", 0.1992, 0.3619, 0.1995]], "relaxed_in": "r²SCAN", "starting_structure": "a measured one from the Crystallography Open Database"}, "ground_state": {"method": "r²SCAN", "program": "dft", "energy_above_hull_meV_per_atom": 13, "band_gap_eV": 2.77, "magnetic_order": "none"}, "notes_on_the_results": {"notes": ["Spin–orbit coupling doesn't change the gap in r²SCAN on this structure, and so is taken not to change HSE06's.", "The remaining notes are on the crystal's structure and ground state.", "The crystal lies 13 meV per atom above another structure of this formula, one built by analogy with a form of LiNb₃O₈, in space group P2_1/c."]}, "run_times": {"this_property": ["HSE06 single point with band energies (24 atoms, 45 k-points, bands at 8 k-points): 36 s on 16 vCPUs (AMD EPYC).", "r²SCAN+SOC single point with band energies (24 atoms, 45 k-points, with a search for the band edges over many further k-points): 21 s on 16 vCPUs (AMD EPYC).", "Together these used 15 vCPU-minutes.", "Of these, the runs added for a study of the band edges with spin–orbit coupling (methods run: r²SCAN+SOC) used 5.6 vCPU-minutes.", "A calculation may also rest on runs that weren't added for it."]}}